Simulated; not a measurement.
{"formula": "La2Cr2C3", "space_group": "C2/m", "property": "Bader charges", "method": {"name": "r²SCAN, with Bader's analysis of the density", "program": "our DFT code", "known_error": "In our tests on over 100 crystals, our DFT code's and VASP's mean charges of an element differed by 0.01 e in the median, and by about 0.3 e at most, in perchlorates, where our DFT code's match a calculation with all the electrons."}, "notes": ["A Bader charge is not an oxidation state: in a salt it's usually smaller, and in an alloy it also counts how the atoms share the space.", "Our own script averages the atoms' charges, and gives any maximum of the density on a bond between two like atoms of a non-metal or metalloid to those atoms.", "Electrons between the atoms, as in an electride, count as an atom's unless the density has a maximum there.", "The remaining notes are on the crystal's structure and ground state.", "r²SCAN puts the magnetic metals Cr, Fe and Co too low in energy beside many of their compounds, so one that has been made can seem unstable, most of all where that element is among its competing phases.", "r²SCAN can give a metal moments that are too large, or that the real one lacks, and can choose the wrong order."], "values": {"mean_charges_e": {"La": 1.44, "Cr": 1.03, "C": -1.65}, "mean_basin_volumes_Å3": {"La": 20.9, "Cr": 9.9, "C": 14.4}}, "structure": {"cell": {"a": 10.499, "b": 3.538, "c": 6.653, "beta": 122.26}, "sites": [["La", "4i", 0.4259, 0, 0.6657], ["Cr", "4i", 0.1993, 0, 0.0783], ["C", "2a", 0, 0, 0], ["C", "4i", 0.2069, 0, 0.7822]], "relaxed_in": "r²SCAN", "starting_structure": "a calculated one from the Alexandria database"}, "ground_state": {"method": "r²SCAN", "program": "our DFT code", "energy_above_hull_meV_per_atom": 42, "magnetic_order": "antiferromagnetic"}, "notes_on_the_results": {"notes": ["The remaining notes are on the crystal's structure and ground state.", "Another structure of this formula, one built by analogy with a form of Sm₂Cr₂C₃, in space group C2/m too but with its atoms arranged differently, lies 21 meV per atom below the crystal."]}, "run_times": {"this_property": ["Our DFT code, r²SCAN single point with Bader charges (14 atoms, 576 k-points, spin-polarised): 2.1 min on 16 vCPUs (Intel Xeon)."]}}